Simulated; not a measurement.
{"material": "amorphous SiO₂/largely crystalline HfO₂ with an oxide layer of W, at 10.9×10¹⁴ cations/cm²", "family": "thinner and thicker dipole layers between amorphous silica and largely crystalline hafnia", "design": {"dopant": "W", "codopant": null, "share": 50, "cations": 12}, "added_cations_1e14_per_cm2": {"W": 10.88}, "method": "Learned potentials made this structure. NEP89 quenched the two films, and PET-MAD relaxed them, and then, with every mass set to 25 u, melted the middle of the stack at 5000 K, held it at 3200 K for 4.5 ps, cooled it to 1400 K in 9 ps and then to 100 K, and relaxed it. r²SCAN at 500 eV (PAW, Γ point, dipole correction) then relaxed it for up to 12 steps, towards 0.12 eV/Å. Atoms tagged 0 stayed where the potentials put them, and those tagged 2 moved as one body. The undoped stacks' and crystalline oxides' values were calculated beforehand in the DFT code, with the same PAW files. A threshold shift is the vacuum step of a blank, which is the same stack with a layer of HfO₂, less this stack's. Each film's order is measured by the strongest Bragg peak of its outermost 12 cations, which is 1 in a perfect crystal. With only that many atoms, even a glass has a sizeable peak by chance. They are mostly atoms that are held during the melt, so either film can be less ordered nearer the layer. A cell counts only if a chain of bonds to oxygen joins the silica to the hafnia. By our own rule, a bond is within 1.25 times the sum of two covalent radii, or 3.1 Å for Ag, Cd, Hg, Tl, Pb, Bi and Po. This test wasn't applied to the blank's cells, or to those of the check against measurements. The blank's layer has as many cations as this one. What HSE06 adds to the blank is taken from a blank with eight.", "check_against_measurements": "At this dose the method failed its check. With La, Al and Y, mean shifts from the blank were 0.37 V off, where predicting no shift gives 0.29, though the three came out in the measured order. From the stack with no layer, which wasn't the check's zero, they were 0.20 V off. The measured values were interpolated or scaled from other doses, and the other elements and quantities are unchecked at this one. No measured shift was compared for W.", "limits": "There is no silicon channel, gate metal or fixed charge, and the layer was put at the interface by hand. The potentials have no explicit long-range electrostatics. PET-MAD's energies favour large dipoles more than r²SCAN's do, so it probably exaggerates differences between layers. The slab's free faces can set its gap. The melt's height is fixed by an assumed volume for each oxide, which the added thickness mostly repeats.", "zero_of_the_shifts": "The blank only adds HfO₂ to HfO₂, which should shift nothing, yet its vacuum step lies 0.41 ± 0.05 V from that of the stack with no layer, for an unknown cause. So the zero of these shifts is unsure by about that much, and those from the blank were mostly more negative than the measured ones. This layer's mean shift is negative from the blank and positive from the stack with no layer, so the calculation doesn't show which way it moves a threshold.", "threshold_shift_of_all_cells_V": {"mean": -0.392, "standard_error": 0.086, "cells": 108, "mean_from_the_stack_with_no_layer": 0.01}, "r2SCAN": {"vacuum_step_hafnia_less_silica_eV": -2.375, "slab_gap_eV": 1.297, "highest_filled_state_shares": {"O": 0.95, "Si": 0.05, "Hf": 0.0, "W": 0.0}, "lowest_empty_state_shares": {"O": 0.38, "Si": 0.0, "Hf": 0.0, "W": 0.61}, "threshold_shift_V": 0.647, "largest_force_left_eV_per_angstrom": 0.22, "dopants": {"W": {"effective_coordination_number": 4.47, "oxygen_bond_angstrom": 1.829, "share_of_its_oxygens_on_Si": 0.12, "share_of_its_oxygens_on_Hf": 0.2}}, "strongest_Bragg_peak_of_the_outermost": {"Hf": 1.0, "Si": 0.54}, "fewest_bonds_to_cut_to_part_the_films": 5, "Si_O_Si_bridges": 46, "oxygens_on_one_Si": 5, "O_O_bonds": 0}, "structure_from_the_learned_potentials": {"cell_angstrom": [10.5, 10.5, 33.0], "elements": "O O O Si O Si Si Si Si O O O Si O O Si O O Si O Si O O Si O Si O Si O Si O O O O O Si O O Si O Si O O O O O O Si O O O O O O O Si O Si Si Si Si O Si O O O O O Si O O O O Hf O Hf Hf O O O O O O O O O Hf Hf O O O Hf O Hf O O O O Hf O Hf O O O Hf O Hf Hf O O O O Hf Hf Hf O Hf Hf O Hf O O O Hf Hf Hf O O O Hf O Hf O O O O O O O O Hf O O O O O O W O O O O O W W O O O O O O O O O O O W W O W W O O W O O W O O O O W W O O O W O O O O O", "tags": "101001111001011111000011000010001111110101010010000100011110101101010100221221221222211121211122222122112111212212211112111122121221112121111222111111111111111111111111111111111111111111111111", "positions_angstrom": [[2.962, 5.758, 10.198], [8.64, 5.703, 7.642], [2.103, 9.739, 9.257], [5.654, 4.928, 6.832], [6.681, 10.021, 8.941], [5.306, 0.331, 8.718], [0.816, 3.946, 12.115], [2.285, 6.237, 13.29], [1.809, 4.974, 9.415], [6.353, 4.644, 8.278], [8.553, 8.902, 7.523], [0.674, 2.444, 12.685], [1.719, 0.686, 8.623], [8.413, 1.715, 11.257], [5.127, 5.215, 11.067], [8.861, 0.15, 11.286], [4.409, 9.637, 8.051], [10.274, 0.072, 12.083], [2.967, 1.622, 6.053], [2.766, 3.223, 5.742], [8.082, 9.222, 9.021], [2.188, 3.916, 8.111], [7.77, 7.884, 9.863], [1.018, 0.855, 12.763], [8.873, 7.211, 5.494], [7.969, 4.474, 8.488], [9.904, 9.843, 5.482], [2.728, 4.519, 6.696], [9.926, 4.786, 12.605], [0.227, 0.651, 6.023], [0.451, 7.987, 6.864], [4.494, 1.259, 5.56], [6.652, 3.523, 12.266], [9.179, 10.148, 9.776], [8.301, 4.178, 10.064], [3.36, 8.741, 8.922], [1.9, 1.658, 9.926], [5.883, 7.463, 11.714], [8.563, 2.838, 6.1], [3.868, 2.828, 11.468], [8.208, 5.837, 6.071], [4.436, 0.691, 10.085], [2.876, 1.287, 7.648], [6.113, 2.782, 10.12], [8.455, 3.114, 7.714], [5.592, 3.574, 5.966], [2.005, 4.686, 12.911], [9.53, 8.482, 6.31], [0.432, 0.506, 7.639], [6.58, 5.996, 6.024], [1.726, 0.815, 5.361], [0.849, 7.035, 12.922], [4.114, 5.325, 6.957], [0.811, 6.047, 8.65], [7.326, 1.817, 5.685], [7.312, 8.06, 11.426], [2.513, 0.639, 12.158], [3.227, 1.432, 10.891], [4.308, 6.66, 11.079], [1.43, 6.865, 7.398], [5.279, 3.646, 11.27], [1.761, 5.754, 6.247], [7.512, 3.011, 10.944], [0.918, 4.133, 10.525], [8.563, 4.352, 5.415], [3.524, 6.854, 12.531], [5.712, 1.647, 7.799], [4.069, 8.033, 10.177], [5.797, 2.002, 6.228], [7.69, 9.642, 11.846], [2.737, 7.598, 8.028], [9.898, 2.016, 5.719], [8.204, 3.07, 25.825], [9.678, 10.069, 27.21], [9.166, 6.61, 22.171], [9.679, 3.069, 27.21], [1.84, 8.319, 26.107], [5.189, 6.278, 18.614], [0.473, 4.817, 27.578], [2.953, 6.569, 25.822], [1.536, 6.656, 22.053], [5.674, 6.571, 25.628], [8.532, 1.321, 27.638], [3.281, 4.819, 27.636], [8.202, 6.572, 25.826], [4.28, 1.301, 23.717], [5.297, 3.108, 23.522], [2.862, 8.354, 22.223], [0.473, 8.32, 27.58], [6.671, 8.13, 20.298], [5.673, 10.07, 25.629], [5.45, 10.099, 23.503], [4.067, 6.68, 22.003], [0.151, 6.651, 23.488], [0.427, 3.069, 25.622], [5.722, 1.319, 27.585], [2.956, 3.07, 25.822], [8.533, 8.322, 27.639], [4.427, 3.068, 27.212], [1.534, 10.03, 22.059], [7.091, 1.321, 26.114], [3.28, 1.32, 27.635], [2.798, 10.057, 17.701], [1.57, 8.304, 24.0], [7.092, 4.82, 26.112], [6.739, 6.421, 22.063], [5.416, 6.61, 23.545], [0.278, 10.055, 23.576], [0.424, 10.068, 25.623], [6.82, 4.779, 24.017], [0.425, 6.57, 25.623], [8.534, 4.822, 27.638], [7.876, 8.181, 22.151], [7.089, 8.321, 26.115], [1.842, 4.818, 26.107], [7.639, 3.675, 18.982], [2.92, 5.035, 22.224], [2.849, 1.237, 22.196], [1.081, 8.093, 16.23], [4.424, 10.069, 27.213], [4.283, 8.41, 23.741], [10.392, 0.75, 19.423], [1.552, 4.623, 23.738], [8.111, 4.847, 22.386], [1.841, 1.32, 26.106], [9.678, 6.57, 27.21], [9.513, 8.559, 23.475], [5.722, 4.819, 27.582], [9.268, 5.09, 20.412], [4.425, 6.568, 27.212], [5.677, 3.069, 25.628], [7.854, 1.502, 22.203], [4.276, 4.891, 23.767], [6.81, 8.26, 23.951], [3.28, 8.319, 27.634], [6.997, 10.113, 22.183], [0.473, 1.32, 27.578], [6.788, 1.434, 23.97], [9.575, 4.801, 23.818], [5.633, 4.886, 15.318], [0.13, 3.041, 23.428], [2.952, 10.07, 25.823], [8.201, 10.07, 25.826], [5.721, 8.319, 27.587], [9.152, 3.102, 22.03], [9.526, 1.109, 23.365], [0.957, 0.21, 14.317], [9.638, 6.411, 13.384], [10.403, 5.784, 17.704], [10.302, 3.384, 18.906], [7.889, 6.049, 14.134], [1.163, 2.606, 21.332], [7.884, 6.44, 18.698], [1.061, 2.277, 19.467], [0.171, 9.456, 15.461], [5.027, 0.91, 19.335], [5.172, 3.616, 19.296], [2.582, 6.022, 17.612], [9.844, 10.189, 16.818], [1.31, 1.664, 17.498], [3.705, 3.114, 22.043], [2.548, 0.905, 20.019], [6.611, 3.147, 21.979], [3.081, 5.222, 20.148], [7.639, 1.271, 20.102], [6.619, 7.267, 16.6], [6.428, 2.092, 19.031], [8.906, 4.942, 18.725], [1.567, 1.451, 23.881], [2.411, 2.872, 16.661], [6.514, 7.884, 18.573], [2.486, 3.268, 18.802], [6.775, 1.665, 17.43], [4.036, 4.896, 18.698], [3.932, 3.934, 17.023], [8.626, 7.296, 12.148], [3.603, 10.044, 19.194], [9.077, 9.229, 20.704], [2.374, 6.312, 14.912], [7.92, 9.105, 18.228], [2.982, 1.975, 15.339], [9.555, 9.642, 19.043], [1.234, 6.119, 16.451], [4.12, 10.125, 21.866], [0.248, 8.474, 18.773], [10.248, 6.083, 15.084], [7.048, 5.734, 15.716], [9.518, 8.575, 14.504], [2.998, 8.609, 20.079], [8.119, 4.707, 16.696], [5.12, 8.997, 18.365], [1.302, 4.192, 16.075]]}, "structure_after_r2SCAN": {"cell_angstrom": [10.5, 10.5, 33.0], "elements": "O O O Si O Si Si Si Si O O O Si O O Si O O Si O Si O O Si O Si O Si O Si O O O O O Si O O Si O Si O O O O O O Si O O O O O O O Si O Si Si Si Si O Si O O O O O Si O O O O Hf O Hf Hf O O O O O O O O O Hf Hf O O O Hf O Hf O O O O Hf O Hf O O O Hf O Hf Hf O O O O Hf Hf Hf O Hf Hf O Hf O O O Hf Hf Hf O O O Hf O Hf O O O O O O O O Hf O O O O O O W O O O O O W W O O O O O O O O O O O W W O W W O O W O O W O O O O W W O O O W O O O O O", "tags": "101001111001011111000011000010001111110101010010000100011110101101010100221221221222211121211122222122112111212212211112111122121221112121111222111111111111111111111111111111111111111111111111", "positions_angstrom": [[2.954, 5.765, 10.19], [8.64, 5.703, 7.642], [2.122, 9.742, 9.26], [5.654, 4.928, 6.832], [6.681, 10.021, 8.941], [5.31, 0.328, 8.698], [0.842, 3.932, 12.096], [2.3, 6.246, 13.224], [1.814, 4.972, 9.396], [6.353, 4.644, 8.278], [8.553, 8.902, 7.523], [0.705, 2.437, 12.678], [1.719, 0.686, 8.623], [8.415, 1.718, 11.273], [5.127, 5.201, 11.01], [8.867, 0.157, 11.282], [4.413, 9.642, 8.023], [10.285, 0.076, 12.077], [2.967, 1.622, 6.053], [2.766, 3.223, 5.742], [8.082, 9.222, 9.021], [2.188, 3.916, 8.111], [7.775, 7.882, 9.855], [1.048, 0.847, 12.728], [8.873, 7.211, 5.494], [7.969, 4.474, 8.488], [9.904, 9.843, 5.482], [2.728, 4.519, 6.696], [9.94, 4.752, 12.602], [0.227, 0.651, 6.023], [0.451, 7.987, 6.864], [4.494, 1.259, 5.56], [6.648, 3.531, 12.25], [9.179, 10.147, 9.779], [8.307, 4.176, 10.067], [3.374, 8.745, 8.9], [1.906, 1.658, 9.93], [5.908, 7.446, 11.714], [8.563, 2.838, 6.1], [3.883, 2.816, 11.467], [8.208, 5.837, 6.071], [4.45, 0.677, 10.076], [2.876, 1.287, 7.648], [6.125, 2.769, 10.105], [8.455, 3.114, 7.714], [5.592, 3.574, 5.966], [2.022, 4.684, 12.896], [9.53, 8.482, 6.31], [0.432, 0.506, 7.639], [6.58, 5.996, 6.024], [1.726, 0.815, 5.361], [0.853, 7.009, 12.833], [4.114, 5.325, 6.957], [0.811, 6.047, 8.65], [7.326, 1.817, 5.685], [7.315, 8.07, 11.407], [2.538, 0.612, 12.135], [3.246, 1.422, 10.873], [4.314, 6.646, 11.028], [1.43, 6.865, 7.398], [5.287, 3.637, 11.245], [1.761, 5.754, 6.247], [7.517, 3.013, 10.936], [0.933, 4.129, 10.516], [8.563, 4.352, 5.415], [3.543, 6.864, 12.485], [5.712, 1.647, 7.799], [4.117, 8.023, 10.133], [5.797, 2.002, 6.228], [7.707, 9.639, 11.851], [2.737, 7.598, 8.028], [9.898, 2.016, 5.719], [8.094, 3.278, 25.731], [9.568, 10.277, 27.116], [9.082, 6.799, 22.022], [9.569, 3.277, 27.116], [1.73, 8.527, 26.012], [5.264, 6.236, 18.447], [0.363, 5.025, 27.483], [2.843, 6.777, 25.728], [1.448, 6.855, 21.958], [5.564, 6.779, 25.534], [8.422, 1.528, 27.544], [3.171, 5.027, 27.542], [8.092, 6.78, 25.732], [4.175, 1.501, 23.615], [5.196, 3.304, 23.425], [2.776, 8.566, 22.15], [0.363, 8.528, 27.486], [6.67, 8.214, 20.164], [5.563, 10.277, 25.535], [5.364, 10.304, 23.405], [3.973, 6.905, 21.947], [0.046, 6.864, 23.372], [0.317, 3.276, 25.528], [5.612, 1.527, 27.491], [2.846, 3.277, 25.727], [8.423, 8.529, 27.544], [4.317, 3.276, 27.118], [1.452, 10.244, 21.954], [6.981, 1.528, 26.02], [3.17, 1.528, 27.541], [2.854, 10.185, 17.599], [1.469, 8.516, 23.901], [6.982, 5.028, 26.018], [6.645, 6.612, 21.986], [5.325, 6.825, 23.462], [0.193, 10.257, 23.478], [0.314, 10.276, 25.529], [6.726, 4.964, 23.915], [0.315, 6.778, 25.529], [8.424, 5.03, 27.543], [7.79, 8.374, 22.032], [6.979, 8.529, 26.021], [1.732, 5.026, 26.012], [7.488, 3.928, 19.006], [2.84, 5.248, 22.15], [2.76, 1.438, 22.085], [1.101, 8.139, 16.2], [4.314, 10.277, 27.119], [4.185, 8.636, 23.671], [10.47, 0.783, 19.235], [1.451, 4.811, 23.633], [8.025, 5.049, 22.295], [1.731, 1.528, 26.012], [9.568, 6.778, 27.115], [9.428, 8.753, 23.349], [5.612, 5.027, 27.488], [9.376, 5.185, 20.318], [4.315, 6.776, 27.118], [5.567, 3.276, 25.534], [7.772, 1.684, 22.121], [4.181, 5.097, 23.68], [6.72, 8.472, 23.848], [3.17, 8.527, 27.54], [6.896, 10.305, 22.062], [0.363, 1.528, 27.483], [6.684, 1.626, 23.877], [9.478, 5.027, 23.723], [5.58, 4.961, 15.318], [0.03, 3.24, 23.359], [2.842, 10.278, 25.728], [8.091, 10.278, 25.732], [5.611, 8.527, 27.493], [9.047, 3.296, 21.988], [9.425, 1.29, 23.285], [1.0, 0.194, 14.284], [9.653, 6.402, 13.308], [10.458, 5.808, 17.645], [10.106, 3.336, 18.699], [7.893, 6.025, 14.054], [1.033, 2.716, 21.181], [7.985, 6.612, 18.604], [1.023, 2.45, 19.313], [0.168, 9.475, 15.407], [5.118, 0.933, 19.241], [5.024, 3.603, 19.235], [2.676, 6.01, 17.454], [9.827, 10.253, 16.729], [1.487, 1.767, 17.395], [3.592, 3.323, 21.96], [2.595, 1.137, 19.883], [6.503, 3.306, 21.874], [3.214, 5.451, 20.092], [7.695, 1.468, 20.01], [6.669, 7.365, 16.487], [6.431, 2.234, 18.962], [8.885, 5.046, 18.663], [1.464, 1.651, 23.786], [2.434, 2.925, 16.364], [6.52, 8.001, 18.43], [2.22, 3.678, 18.82], [6.828, 1.89, 17.356], [4.0, 4.974, 18.603], [3.936, 3.746, 16.975], [8.657, 7.294, 12.097], [3.601, 10.199, 19.118], [9.003, 9.427, 20.609], [2.387, 6.373, 14.839], [7.837, 9.288, 18.111], [2.861, 2.121, 14.937], [9.519, 9.75, 18.936], [1.238, 6.166, 16.361], [4.043, 10.326, 21.767], [0.115, 8.484, 18.703], [10.257, 6.153, 15.046], [7.031, 5.79, 15.639], [9.525, 8.586, 14.452], [2.914, 8.806, 20.004], [8.096, 4.794, 16.655], [5.064, 9.008, 18.266], [1.28, 4.264, 15.937]]}, "notes_on_the_results": {"note": "This is one small cell. Its step scatters from cell to cell by 0.6 to 1.2 V, depending on the layer, so only the mean of many is a prediction. A state's shares are as the DFT code divides it among the atoms, and another division would give other shares. In 25 of the 108 cells in the mean, cutting 3 bonds or fewer would part the two films. The other 83 have a mean shift of −0.36 ± 0.10 V."}, "run_times": ["melt and quench of 2 cells with the learned potential PET-MAD, 64 runs (192 atoms): 2,823 to 6,207 s each on 4 vCPUs (AMD EPYC, Intel Xeon).", "r²SCAN relaxation, 128 runs (192 atoms): 179 to 1,510 s each on 16 vCPUs (AMD EPYC, Intel Xeon).", "HSE06 single point, 4 runs (192 atoms): 663 to 1,367 s each on 16 vCPUs (AMD EPYC, Intel Xeon)."]}